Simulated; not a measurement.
{"formula": "GdRu2Al10", "space_group": "Cmcm", "property": "surface energy and work function", "of": {"face": "(1 1 0)", "terminations": ["2 Al, with Al at 0.22 Å beneath it as cut", "3 Al, with 2 Al at 0.44 Å beneath it as cut"]}, "method": {"name": "r²SCAN on a slab", "program": "dft", "known_error": "In our r²SCAN tests on four faces of Fe and Ni, work functions were 0.25 to 1.0 eV too low, and Fe's mean surface energy matched measurement; other magnets' are untested."}, "notes": ["The slab was started in the crystal's magnetic order, and no other was tried at the face.", "The surface stress is rough: in our test on one face of a metal, it went from 0.8 to 1.9 N/m with the mesh and the thickness.", "The moments are sizes, for each element's outermost atoms, however deep those lie. Each is within a sphere whose radius is about 0.4 of its atom's shortest bond, so a change in that bond at the face changes the value by that alone.", "The cut breaks 33.9 Al–Al (2.62 to 3.05 Å), 9.7 Ru–Al (2.56 to 2.64 Å), 8.1 Gd–Al (3.14 to 3.64 Å) and 3.2 Gd–Ru (3.45 Å) bonds per nm², for the two new faces together.", "The slab's two sides differ, so its energy and stress are their means, and any pair of numbers is in the order of the terminations.", "The slab is bare and stoichiometric. A learned potential (PET-OMat, with Tb for Gd) chose its cut and starting positions, from which r²SCAN relaxed it, with its middle held. A reconstruction may have been missed, and no other thickness was tried.", "The remaining notes are on the crystal's structure and ground state.", "r²SCAN can choose the wrong magnetic order in a metal."], "structure": {"cell": {"a": 9.032, "b": 10.213, "c": 9.096}, "sites": [["Gd", "4c", 0, 0.1258, 0.25], ["Ru", "8d", 0.25, 0.25, 0], ["Al", "8e", 0.2263, 0, 0], ["Al", "8f", 0, 0.1587, 0.6004], ["Al", "8f", 0, 0.377, 0.0503], ["Al", "8g", 0.1497, 0.6304, 0.25], ["Al", "8g", 0.2258, 0.3646, 0.25]], "relaxed_in": "r²SCAN", "starting_structure": "a calculated one from the Materials Project", "slab": {"atoms": 104, "thickness_A": 13.5, "surface_cell": {"a": 9.1, "b": 13.63, "gamma": 90.0}}}, "values": {"mean_surface_energy_J_per_m2": 1.59, "work_function_eV": [4.31, 4.0], "mean_tensile_surface_stress_averaged_over_directions_N_per_m": 2.2, "outer_atoms_move_out_from_slab_middle_A": [{"Al": -0.15}, {"Al": -0.11}], "moment_within_spheres_of_topmost_atoms_μB": [{"Gd": 7.13}, {"Gd": 7.17}], "their_moment_within_spheres_in_the_crystal_μB": [{"Gd": 7.14}, {"Gd": 7.14}]}, "ground_state": {"method": "r²SCAN", "program": "dft", "energy_above_hull_meV_per_atom": 0, "magnetic_order": "antiferromagnetic"}, "notes_on_the_results": {"notes": ["Another cut of this face gives 1.69 J/m², as the mean of its two sides."]}, "run_times": {"this_property": ["The learned potential PET-OMat, first guess at the structure, which DFT may not use (52 atoms): 9 s on 4 vCPUs (Intel Xeon).", "The learned potential PET-OMat, screening and relaxations of candidate slabs, 8 runs: from 10 s (at most 96 atoms) to 7.9 min (at most 200 atoms, 10 faces) on 16 vCPUs, summing to 13 min.", "r²SCAN relaxation in a fixed cell, 5 runs (104 atoms, spin-polarised, cell with vacuum): from 2.2 min (16 k-points, 5 steps) to 8.7 min (9 k-points, 6 steps) on 16 vCPUs, summing to 28 min.", "r²SCAN single point (104 atoms, 36 k-points, spin-polarised, cell with vacuum): 12 s on one H100 GPU.", "r²SCAN single point, 7 runs (spin-polarised): from 80 s (52 atoms, 288 k-points) to 17 min (104 atoms, 20 k-points, cell with vacuum) on 16 vCPUs, summing to 65 min.", "Together these used 28 vCPU-hours and 12 s of an H100.", "These runs were for 5 cuts of its faces together."]}}